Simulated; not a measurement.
{"formula": "Tl2PbPuBr8", "space_group": "P2/m", "property": "magnetic ground state among collinear orders", "method": {"name": "r²SCAN+rVV10", "program": "dft", "known_error": "On compounds of Ce, Yb and the actinides in our tests, it told rightly whether a magnet has a net moment or is an antiferromagnet in 29 of 41, and gave moments to 30 of 43 that have no magnetic order."}, "notes": ["The moments are spins alone, and a site's is that within a sphere whose radius is about 0.4 of its atom's shortest bond.", "A label such as Br2 counts that element's sites, in the structure's order.", "The values with spin–orbit coupling rest on a further run, with no atom moved and the spins started along c. All the others leave it out. A small change in an actinide's spin doesn't show that the coupling matters little.", "A partly filled 5f shell has several states in r²SCAN, and a calculation can end in one that is up to 0.1 eV per atom above the lowest, with another gap and another ranking of the magnetic orders.", "The moments on plutonium are the spins alone, without the orbital moment, which opposes the spin and is usually as large or larger. The real moments on plutonium, and their order, may be quite different, or they may vanish. With five 5f electrons plutonium's real moment is about 1 μB at most, and with six it is zero, so a larger spin here doesn't mean a larger real moment.", "r²SCAN puts the filled 5f levels of plutonium too high and the empty ones too low, so the real gap may be much wider than r²SCAN's, as it was by 1.5 to 2 eV in our tests of three dioxides.", "The ground state's two gaps alone don't show whether spin–orbit coupling has inverted the bands."], "caution": "Some of these results are doubtful; see the notes after them.", "structure": {"cell": {"a": 6.537, "b": 8.699, "c": 7.858, "beta": 89.62}, "sites": [["Tl", "2i", 0, 0.2519, 0], ["Pb", "1g", 0.5, 0, 0.5], ["Pu", "1h", 0.5, 0.5, 0.5], ["Br", "2m", 0.2551, 0, 0.1835], ["Br", "2n", 0.308, 0.5, 0.1944], ["Br", "4o", 0.2434, 0.2713, 0.6288]], "relaxed_in": "r²SCAN+rVV10", "starting_structure": "a calculated one from the Alexandria database"}, "values": {"magnetic_order": "antiferromagnetic", "kind_of_order_is_decided_in_this_method": true, "net_moment_μB_per_formula_unit": 0.0, "site_moments_μB": {"Pu": [4.06, -4.06], "Br2": [0.05, -0.05], "Br3": [0.03, -0.03]}, "with_spin_orbit": {"sizes_of_spin_moments_μB": {"Pu": 3.84}}, "without_it_on_the_same_k_points": {"sizes_of_spin_moments_μB": {"Pu": 4.06}}, "list_of_orders": [{"order": "the ground state's order (spins opposed in all of the Pu–Pu pairs at 6.51 Å, none at 7.88 Å and all at 8.66 Å)", "energy_meV_per_magnetic_atom": -147}, {"order": "spins opposed in none of the Pu–Pu pairs at 6.51 Å, all at 7.88 Å and none at 8.66 Å", "energy_meV_per_magnetic_atom": -147}, {"order": "spins opposed in none of the Pu–Pu pairs at 6.51 Å, all at 7.88 Å and all at 8.66 Å", "energy_meV_per_magnetic_atom": -146}, {"order": "spins opposed in all of the Pu–Pu pairs at 6.51 Å, all at 7.88 Å and all at 8.66 Å", "energy_meV_per_magnetic_atom": -146}, {"order": "parallel spins", "energy_meV_per_magnetic_atom": 0}]}, "ground_state": {"method": "r²SCAN+rVV10", "program": "dft", "energy_above_hull_meV_per_atom": 80}, "notes_on_the_results": {"notes": ["By their coarse meshes of k-points, the list's energies can be several meV off.", "Spins are opposed in all of the Pu–Pu pairs at 6.54 Å and in none at 7.86 Å. The spins form alternating (110) layers, 5.2 Å apart. With its spins parallel, the net moment is 4.00 μB per formula unit, which counts the spin outside the spheres too.", "This is the lowest state found from 12 collinear starts. The list's distances and energies, per Pu, are from rougher runs with fewer k-points, on the structure relaxed from parallel spins. With the two compared states relaxed and with the full k-points, this state lies 1.1 meV per Pu below parallel spins. The list leaves out further states, from −146 up.", "The list's differences are far larger than the final runs', so its states probably have other fillings of the orbitals, and those differences aren't couplings of the spins."]}}